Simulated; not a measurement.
{"formula": "SrMnO4", "space_group": "P2_1/c", "property": "band gap", "method": {"name": "HSE06, without phonons or spin–orbit coupling", "program": "dft", "known_error": "In our tests on 44 magnetic insulators of 3d metals, HSE06 missed the measured gap, mostly an edge of absorption, by 0.7 eV on average, and was usually too wide."}, "notes": ["The least direct gap is taken within one spin.", "HSE06's band edges were sought on its k-mesh, at points where the ground state's bands lie at or near their edges, and where its own levels pointed to a narrower gap. So a place that symmetry doesn't fix is usually taken from those bands, and is only rough.", "HSE06 can hold up moments and open a false gap in a compound that is really a metal, as many with one d electron or a mixed valence are.", "Coordinates of k are in the reciprocal axes of the conventional cell.", "The remaining notes are on the crystal's structure and ground state.", "r²SCAN+U can choose the wrong magnetic order, or give one to a crystal that really has none."], "caution": "The crystal's structure or ground state is in some doubt; see the notes after the results.", "values": {"band_gap_eV": 1.75, "gap_type": "indirect, but nearly direct", "valence_top_at": "near k = (0.5, 0.43, 0)", "conduction_bottom_at": "near k = (0.5, 0.21, 0)", "least_direct_gap_eV": 1.76, "least_direct_gap_at": "near k = (0.5, 0.32, 0)", "sizes_of_the_largest_moments_within_atomic_spheres_μB": {"Mn": 0.83}}, "structure": {"cell": {"a": 6.722, "b": 7.374, "c": 8.569, "beta": 126.45}, "sites": [["Sr", "4e", 0.1721, 0.1577, 0.2729], ["Mn", "4e", 0.3101, 0.6651, 0.1975], ["O", "4e", 0.1143, 0.664, 0.6195], ["O", "4e", 0.2042, -0.0041, 0.7618], ["O", "4e", 0.3268, 0.6038, 0.0225], ["O", "4e", 0.4085, 0.2187, 0.1215]], "relaxed_in": "r²SCAN+U (U = 1.7 eV on Mn)", "starting_structure": "a guess, made by putting other elements into another crystal's structure, and relaxing or resizing it with learned potentials"}, "ground_state": {"method": "r²SCAN+U", "program": "dft", "energy_above_hull_meV_per_atom": 110, "band_gap_eV": 0.25, "magnetic_order": "ferromagnetic", "kind_of_order_is_decided_in_this_method": false}, "notes_on_the_results": {"notes": ["At their nearest, the two edges' k-points lie 0.19 Å⁻¹ apart.", "Both edges belong to the majority spin.", "The remaining notes are on the crystal's structure and ground state.", "The magnetic order is undecided, since the lowest states are too close to rank with confidence.", "The gap depends on the order: in r²SCAN+U and on the same k-points, another state, with opposed spins and no net moment, has a gap that is 0.25 eV wider."]}, "run_times": {"this_property": ["HSE06 single point with band energies, 2 runs (24 atoms, 3×3×3 k-mesh, spin-polarised): 1.7 min (bands at 11 k-points) and 1.8 min (bands at 10 k-points) on 16 vCPUs (AMD EPYC)."]}}